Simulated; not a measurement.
{"film": "amorphous SiOCN with 11% H", "guest": "Na", "method": "Plane-wave PAW DFT in our DFT code, at Γ, in fixed periodic cells with one added atom of the guest. Many starts were proposed by a learned potential, and r²SCAN found every structure here, with a cutoff of 330 eV, coarse grids and a held total spin. Energies are single points at those structures, with a free spin and the program's search for lower electronic states, in r²SCAN, r²SCAN+rVV10 and PBEsol at 570 eV, and in HSE06 and DD-PBE0 at 510 eV. (The cutoffs are smooth, and the program's warnings quote their upper ends, 10% higher.) Another method may prefer another site, spin or path than r²SCAN's. DD-PBE0 is PBE0 with 1/ε∞ of exact exchange, here 0.36. A full shell with a wide gap was tested for a magnetic state only in r²SCAN. There is no spin–orbit coupling, and no thermal or zero-point term. A cell's highest filled and lowest empty Kohn–Sham levels are given where they lie at the guest, shifted for its images, which can put them outside the gap.", "cells": "The film is modelled by 5 periodic cells, with no surface, which were chosen from 12 for a low energy and a wide gap. Each was built from chosen groups, with no dangling bond, by Wooten, Winer and Weaire's bond switching on our own rough springs, at a chosen 2.25 g/cm³, so its chemistry is assumed, and a deposited film has more defects. The learned potential PET-MAD-S 1.6 then relaxed each, with or without a brief anneal, and kept whichever of 40 or more local disturbances lowered it, and r²SCAN+rVV10 relaxed it to zero stress. This record uses 3 of them.", "check_against_measurements": "We found no measured energy of solution or charge level to check these against. Ten ions' bonds in silica, two silicate glasses and As₂Se₃ were a mean of 3.7% from those in X-ray absorption, and mostly too long, which missed our mark of 3%. The measured ions have compensating charges nearby, which these lack, and six are in a glass of another composition.", "known_errors": "Cells scatter by a median 0.14 eV, and in 10 trials another seed's first search moved the stablest energy by a mean of 0.15 eV (each about 6% of a typical one), and at worst by 0.65 eV. In cells four times as large, 9 energies at charge +1 moved by a mean of 0.02 eV (about 1%), 16 at +2 by 0.10 eV (2%), and 10 at higher charges by 0.25 eV (5%), and at worst by 0.53 eV. About a tenth of charged sites have a potential that is centred away from the guest, and can be further off. VASP's r²SCAN, at the same structures, differed from 21 energies of solution by a mean of 0.04 eV (1.5%). A search twice as hard found a site over 0.1 eV lower for 16 of 81 charges, and ended that much higher for 3. Real films have rarer and deeper sites, and other defects, than a few small cells do, and their density may differ.", "film_alone": {"atoms_in_a_cell": {"Si": 40, "O": 40, "N": 18, "C": 10, "H": 14}, "density_g_per_cm3": 2.35, "r²SCAN_permittivity_at_Γ_as_a_median_of_three_cells": {"static": 4.79, "optical": 2.75}, "gap_at_Γ_eV": {"r²SCAN": 4.75, "r²SCAN+rVV10": 4.66, "PBEsol": 4.15, "HSE06": 5.63, "DD-PBE0": 7.36}}, "definitions": "An energy of solution is that of moving one atom from its own crystal (bcc Na, relaxed in each semilocal method on a dense mesh), or from the vacuum, to the lowest site found in a cell. Any electrons go to or from the middle of that method's gap. A real contact sets another Fermi level, and each eV higher adds the charge × 1 eV, so a negative energy needn't mean that the metal dissolves. A charge is the whole cell's, and needn't be the guest's oxidation state. Its images are corrected by Kumagai and Oba's scheme. Charges from 0 to +1 were tried. A learned potential relaxed over 100 starts in a cell, in its voids and its bonds, and at each charge r²SCAN relaxed the lowest few and some others. The guest replaces no atom, so a slow reaction with the film could end lower. A charge has values only if r²SCAN leaves no loose electron, hole or spin in the film in at least half of the cells, though the film's own bonds may take up or give a pair of electrons. A level under 0 or over the gap lies in a band. Two of the film's atoms count as bonded up to 0.33 Å over their covalent radii's sum, unless both are Si, Ge, B or P and they share two or more N, O or C neighbours. A bond is listed as broken or made only if their distance also changes by over 0.5 Å, and a metal's contacts with metals, Si or Ge aren't listed.", "stablest_charge_at_mid-gap": {"r²SCAN": "+1", "r²SCAN+rVV10": "+1", "PBEsol": "+1", "HSE06": "+1", "DD-PBE0": "+1"}, "its_mean_energy_of_solution_eV": {"from_its_crystal": {"r²SCAN": -1.39, "r²SCAN+rVV10": -1.52, "PBEsol": -1.27}, "from_the_free_atom": {"r²SCAN": -2.47, "r²SCAN+rVV10": -2.65, "PBEsol": -2.42, "HSE06": -2.49, "DD-PBE0": -2.65}}, "references'_moments_μB": {"the_free_atom": 1.0}, "methods_agree_on": {"the_sign_from_its_crystal": true, "the_sign_from_the_free_atom": true}, "by_charge": {"+1": {"mean_from_its_crystal_eV": {"r²SCAN": -1.39, "r²SCAN+rVV10": -1.52, "PBEsol": -1.27}, "mean_from_the_free_atom_eV": {"r²SCAN": -2.47, "r²SCAN+rVV10": -2.65, "PBEsol": -2.42, "HSE06": -2.49, "DD-PBE0": -2.65}, "r²SCAN_lowest_sites": {"cell 1": {"from_its_crystal_eV": -1.48, "charge_correction_in_that_eV": 0.36, "film's_bonds_changed": {"broken": {"Si–O": 2, "Si–N": 1}, "made": {"Si–O": 2, "Si–N": 1}}, "neighbours_Å": "O 2.22, O 2.37, O 2.46, O 2.61, O 2.69", "guest's_Bader_charge_e": 0.91, "cell's_moment_μB": 0, "atoms_within_3.6_Å_of_the_guest_xyz": "O -0.65 -0.22 2.12; O 0.00 2.09 -1.13; O -1.98 -1.31 -0.64; O 1.48 -2.14 -0.19; O 2.39 1.09 -0.60; Si 1.55 2.06 -1.65; O -1.06 2.84 1.03; O -0.23 -1.71 -2.71; O -0.54 -2.89 1.42; Si 0.36 -3.32 0.17; Si -1.51 -2.29 -1.91; Si -0.96 3.26 -0.52; Si 0.20 -0.64 3.50; Si -2.13 -0.70 2.80"}, "cell 2": {"from_its_crystal_eV": -1.52, "charge_correction_in_that_eV": 0.35, "film's_bonds_changed": "none", "neighbours_Å": "O 2.53, O 2.58, O 2.60, O 2.60, O 2.60, O 2.77, O 2.83, O 2.91", "guest's_Bader_charge_e": 0.92, "cell's_moment_μB": 0, "atoms_within_3.6_Å_of_the_guest_xyz": "O 0.39 -2.44 -0.52; O -0.85 2.13 1.17; O 1.41 -1.30 1.75; O 2.55 -0.35 -0.35; O -1.98 -0.93 -1.41; O 0.44 -0.85 -2.60; O 2.06 1.18 1.54; O -2.16 1.58 -1.15; Si 2.63 -0.32 1.28; Si 0.26 -2.40 -2.15; Si -2.25 2.35 0.27; Si -2.63 0.38 -2.15"}, "cell 3": {"from_its_crystal_eV": -1.19, "charge_correction_in_that_eV": 0.36, "film's_bonds_changed": "none", "neighbours_Å": "O 2.50, H 2.51, N 2.58, O 2.59, O 2.78, O 2.87", "guest's_Bader_charge_e": 0.92, "cell's_moment_μB": 0, "atoms_within_3.6_Å_of_the_guest_xyz": "O -1.06 2.20 0.54; H 0.42 0.17 2.47; N -2.51 -0.56 0.14; O 2.38 -0.61 -0.83; O 1.62 2.03 0.98; O 1.51 1.68 -1.77; H -2.79 -0.21 -0.77; O 1.38 -2.65 0.14; Si 0.30 3.05 0.84; Si 2.35 0.33 -2.17; Si -2.49 -2.27 0.42; O -2.01 -2.03 1.99; O -1.64 -3.00 -0.79; C 0.45 0.72 3.42"}}}}, "charges_with_no_value": {"0": "In r²SCAN an electron lies in the film, away from the guest, in most or all of the cells."}, "doubts": ["Some of these results are doubtful; see the notes after them."], "notes_on_the_results": {"doubts": ["At charge +1 in cell 1, the film ends 0.07 eV lower in r²SCAN once the guest is taken out again, and that gain isn't counted."]}, "run_times": ["the guest's starting places, by geometry alone, 3 runs: 9 to 10 s each on 4 vCPUs (AMD EPYC).", "relaxations with a learned potential, and not DFT, 12 runs (123 atoms): 6 to 42 s each on one shared H100.", "relaxations at each charge, in r²SCAN at the searches' cutoff, in our DFT code, 3 runs (123 atoms): 466 to 530 s each on 8 vCPUs (AMD EPYC, Intel Xeon).", "single points in r²SCAN, then r²SCAN+rVV10, then PBEsol, with the search for lower states, in our DFT code, 6 runs (122 to 123 atoms): 45 to 125 s each on 8 vCPUs (AMD EPYC, Intel Xeon).", "single points in HSE06, then DD-PBE0, with the search for lower states, in our DFT code, 6 runs (122 to 123 atoms): 16 to 24 s each on one H200.", "relaxations of the film with the guest taken out, in r²SCAN at the searches' cutoff, in our DFT code, 3 runs (122 atoms): 40 to 57 s each on 4 vCPUs (AMD EPYC, Intel Xeon).", "single points in r²SCAN, with the search for lower states, in our DFT code (122 atoms): 52 s on 8 vCPUs (AMD EPYC).", "the free atom in r²SCAN, in our DFT code (1 atoms): 24 s on 8 vCPUs (AMD EPYC).", "the free atom in r²SCAN+rVV10, in our DFT code (1 atoms): 30 s on 8 vCPUs (AMD EPYC).", "the free atom in PBEsol, in our DFT code (1 atoms): 10 s on 8 vCPUs (AMD EPYC).", "the free atom in HSE06, in our DFT code (1 atoms): 23 s on 8 vCPUs (AMD EPYC).", "the free atom in DD-PBE0, in our DFT code (1 atoms): 23 s on 8 vCPUs (AMD EPYC).", "the guest's own crystal, relaxed in r²SCAN, in our DFT code (1 atoms): 10 s on 8 vCPUs (AMD EPYC).", "the guest's own crystal, relaxed in r²SCAN+rVV10, in our DFT code (1 atoms): 10 s on 8 vCPUs (AMD EPYC).", "the guest's own crystal, relaxed in PBEsol, in our DFT code (1 atoms): 8 s on 8 vCPUs (AMD EPYC)."]}